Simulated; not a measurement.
{"formula": "CaZr2Zn6", "space_group": "P6/mmm", "property": "plasma frequency and Fermi velocity", "method": {"name": "r²SCAN", "program": "The DFT code and BoltzTraP2 26.3.1", "known_error": "In our tests on 28 metals, its plasma frequencies missed the measured ones by 13% in the median and were mostly too high, most of all in the magnets Fe and FeSn, at 1.7 and 2.6 times the measured."}, "notes": ["BoltzTraP2 interpolated the bands from 693 irreducible k-points. The sums over the Fermi surface are at 300 K, without spin–orbit coupling. The plasma frequency is Drude's, unscreened. All electrons are taken to have one mean free path λ, which isn't calculated. Correlations that make electrons heavier are left out.", "These are the figures of the magnetic order that is given, and can change much with that order."], "caution": "The crystal's structure or ground state is in some doubt; see the notes after the results.", "values": {"plasma_frequency_eV": 3.58, "rms_fermi_velocity_1e5_m_per_s": 4.97, "resistivity_times_mean_free_path_1e-16_ohm_m2": 19.6, "lowest_plasma_frequency_eV": 2.66, "highest_plasma_frequency_eV": 4.93, "resistivity_times_mean_free_path_along_best_axis_1e-16_ohm_m2": 10.6, "resistivity_times_mean_free_path_along_worst_axis_1e-16_ohm_m2": 34.2}, "structure": {"cell": {"a": 7.576, "c": 3.241}, "sites": [["Ca", "1a", 0, 0, 0], ["Zr", "2c", "1/3", "2/3", 0], ["Zn", "6k", 0.339, 0, 0.5]], "relaxed_in": "r²SCAN", "starting_structure": "a calculated one from the Alexandria database"}, "ground_state": {"method": "r²SCAN", "program": "dft", "energy_above_hull_meV_per_atom": 58, "magnetic_order": "antiferromagnetic"}, "notes_on_the_results": {"notes": ["The plasma frequency is 2.66 eV in the ab plane and 4.93 along c, with a root mean square of 3.58. On their own k-mesh, these sums have 0.35 states per eV and atom at the Fermi level.", "The resistivity times λ is 34.2 × 10⁻¹⁶ Ω m² in the ab plane and 10.6 along c, with a harmonic mean of 19.6.", "The remaining notes are on the crystal's structure and ground state.", "Only some starts reach its moments, and DFT often gives such a metal moments that the real one lacks, so this one's may not be real."]}, "run_times": {"this_property": ["r²SCAN single point with band energies, 7 runs (9 atoms, 735 k-points, spin-polarised): from 19 s (bands at 56 k-points) to 50 s (bands at 320 k-points) on 16 vCPUs (AMD EPYC), summing to 4.0 min.", "BoltzTraP2, band interpolation and Boltzmann transport, 4 runs (9 atoms, 16 bands): from 6 s (56 irreducible k-points) to 13 s (693 irreducible k-points) on 4 vCPUs (Intel Xeon), summing to 34 s.", "Together these used 65 vCPU-minutes."]}}